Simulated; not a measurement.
{"formula": "Cs2Cu(SeO3)2", "space_group": "C2/m", "property": "effective masses", "method": {"name": "r²SCAN without spin–orbit coupling or phonons, as the bare bands' conductivity masses, averaged over each edge's carriers at 300 K", "program": "The DFT code and BoltzTraP2 26.3.1"}, "notes": ["A carrier's mass is the harmonic mean over directions.", "The distance to the next band is the least at one k-point, among the states within 0.1 eV of the edge.", "The moments are held in their order, which a real crystal may have lost at 300 K. Another order, even of nearly the same energy, can halve or double a heavy mass.", "Values are capped at 50 mₑ. A heavier mass is only rough, and the interpolation's noise can make it far too light.", "The remaining notes are on the crystal's structure and ground state.", "r²SCAN binds monovalent Cu in oxides too weakly against divalent Cu and the metal, by about 0.1 eV for each Cu atom in our test against measurement. So it makes Cu₂O unstable against CuO and Cu, though the real one is stable.", "r²SCAN can choose the wrong magnetic order, or give one to a crystal that really has none."], "caution": "Some of these results are doubtful; see the notes after them.", "structure": {"cell": {"a": 13.709, "b": 5.309, "c": 7.614, "beta": 122.01}, "sites": [["Cs", "4i", 0.1996, 0, 0.7135], ["Cu", "2a", 0, 0, 0], ["Se", "4i", 0.4738, 0, 0.7069], ["O", "4i", 0.383, 0, 0.1485], ["O", "8j", 0.0738, 0.2453, 0.2206]], "relaxed_in": "r²SCAN", "starting_structure": "a calculated one from the Alexandria database"}, "values": {"electron_mass_mₑ": 16, "electron_masses_by_direction_mₑ": {"along b": 6.3, "normal to the ab plane": 38, "along a": "over 50"}, "electron_density_of_states_mass_mₑ": 12, "effective_density_of_conduction_states_at_300_K_per_cm3": 1.1e+21, "distance_to_the_next_conduction_band_of_its_spin_eV": 2.06, "hole_mass_mₑ": 3.5, "hole_masses_by_direction_mₑ": {"along b": 1.3, "along c": 11, "normal to the bc plane": "over 50"}, "hole_density_of_states_mass_mₑ": 6.1, "effective_density_of_valence_states_at_300_K_per_cm3": 3.8e+20, "distance_to_the_next_valence_band_of_its_spin_eV": 0.98}, "ground_state": {"method": "r²SCAN", "program": "dft", "energy_above_hull_meV_per_atom": 53, "magnetic_order": "antiferromagnetic"}, "notes_on_the_results": {"notes": ["Electrons: 6.28 mₑ along b, 37.7 normal to the ab plane and 140 along a, with a harmonic mean of 15.6. Their density-of-states mass, with all bands and valleys, is 12.2 mₑ. At the edge's own wavevector, the next band of its spin lies 2.53 eV higher. Among the states within 0.1 eV of the edge, that vertical distance falls to about 2.06 eV.", "Holes: 1.33 mₑ along b, 10.8 along c and 600 normal to the bc plane, with a harmonic mean of 3.54. Their density-of-states mass, with all bands and valleys, is 6.14 mₑ. At the edge's own wavevector, the next band of its spin lies 1.16 eV lower. Among the states within 0.1 eV of the edge, that vertical distance falls to about 0.98 eV.", "HSE06 puts a band edge in another valley, so the masses may differ from these.", "The gap of these bands, 1.25 eV, is well under HSE06's, 3.03, but HSE06 can overstate the gaps of such compounds, so either may be the nearer.", "The magnetic cell is twice as large as the crystal's primitive cell. That folds the bands, so the next band can be the same one, brought from another wavevector.", "The remaining notes are on the crystal's structure and ground state.", "Without a U, the gap in r²SCAN of a compound with moments on an open d shell can be several times too narrow."], "on_the_method": {"known_error": "We have no test on magnets or on bands as narrow as its electrons' and holes', whose masses depend strongly on the functional, and whose real carriers often hop as small polarons."}}, "run_times": {"this_property": ["r²SCAN single point with band energies, 6 runs (22 atoms, 98 k-points, spin-polarised): from 16 s (bands at 2 k-points) to 2.7 min (bands at 320 k-points) on 16 vCPUs (Intel Xeon), summing to 8.2 min.", "BoltzTraP2, band interpolation and Boltzmann transport (22 atoms, 4 bands, 505 irreducible k-points): 4 s on 4 vCPUs (AMD EPYC).", "Together these used 2.2 vCPU-hours."]}}